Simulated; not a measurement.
{"formula": "InAl2As3", "space_group": "Cc", "property": "point defect", "of": {"defect": "interstitial As"}, "method": {"name": "r²SCAN+rVV10 supercell at one k-point, searched from several starting structures in PBEsol, corrected for its size, and set against HSE06's band edges", "program": "VASP 6.6.1, with our DFT code for the band edges and the permittivity, and pydefect 0.10.1 for the correction", "known_error": "This sort of defect wasn't checked systematically, but donors' levels deeper than 0.1 eV were 0.4 eV from measured ones on average, and anion vacancies' 0.6 eV; formation energies were 0.5 eV off for Schottky and Frenkel pairs, nearly all in halides, and a like calculation of neutral oxygen vacancies was 0.8 eV off."}, "notes": ["Charges from +3 to −3 were calculated, in a supercell of 48 atoms whose images lie 10.8 Å apart. There, at one mean-value k-point, away from Γ, VASP relaxed 23 defect structures with PBEsol, and then, with r²SCAN+rVV10, the best at each charge that the defect held. A relaxation stops, often at its first step in the second functional, once it is predicted to gain under 4 meV more in the first or 8 meV in the second, and that gain is counted. One that runs out of steps may have up to 50 meV left. The size correction (after Kumagai and Oba) uses a static permittivity of 11.4 to 11.6 by axis.", "The remaining notes are on the crystal's structure and ground state.", "The gap in r²SCAN+rVV10 is typically 20 to 30% too narrow, by our tests."], "caution": "Some of these results are doubtful; see the notes after them.", "values": {"host_band_gap_eV": 2.04, "stable_charges": [3, 2, 1, 0, -1], "further_charges_may_be_stable": true, "transition_levels": [{"charges": "+3/+2", "above_valence_band_eV": 0.2, "below_conduction_band_eV": 1.84}, {"charges": "+2/+1", "above_valence_band_eV": 0.22, "below_conduction_band_eV": 1.81}, {"charges": "+1/0", "above_valence_band_eV": 0.57, "below_conduction_band_eV": 1.47}, {"charges": "0/-1", "above_valence_band_eV": 0.86, "below_conduction_band_eV": 1.18}], "formation_energy_with_fermi_level_at_valence_band_top_eV": {"+3": 2.45, "+2": 2.65, "+1": 2.87, "0": 3.44, "-1": 4.3, "-2": 6.94}, "formation_energy_with_fermi_level_in_mid_gap_eV": 3.28, "growth_for_these_energies": {"favours_the_defect": "most", "chemical_potentials_from_elements_at_0_K_eV": {"As": 0.0}, "in_equilibrium_with": ["elemental As"]}, "opposite_growth": {"chemical_potentials_from_elements_at_0_K_eV": {"As": -0.72}, "in_equilibrium_with": ["elemental In", "solid AlAs from the Materials Project"], "adds_to_formation_energy_eV": 0.72}, "unpaired_electrons": {"+3": 0, "+2": 1, "+1": 0, "0": 1, "-1": 0}, "capture_of_a_carrier": {"charge_before": 0, "captures": "electron", "zero_phonon_line_eV": 1.18, "relaxation_energy_eV": 0.54, "mean_phonon_energy_meV": null, "huang_rhys_factor": null, "classical_barrier_to_nonradiative_capture_eV": null, "emission_peak_if_radiative_eV": 0.64, "emission_width_at_300_K_eV": 0.4}}, "structure": {"cell": {"a": 7.094, "b": 12.304, "c": 7.09, "beta": 109.35}, "sites": [["In", "4a", 0, 0.0862, 0], ["Al", "4a", 0.0007, 0.2534, 0.5007], ["Al", "4a", 0.0006, 0.4172, 1], ["As", "4a", 0.1075, 0.4178, 0.3675], ["As", "4a", 0.1329, 0.2605, 0.8693], ["As", "4a", 0.1367, 0.0926, 0.3901]], "relaxed_in": "r²SCAN+rVV10", "starting_structure": "a calculated one from the Alexandria database"}, "ground_state": {"method": "r²SCAN+rVV10", "program": "our DFT code", "energy_above_hull_meV_per_atom": 3, "magnetic_order": "none"}, "notes_on_the_results": {"notes": ["Aligned by the mean electrostatic potential, HSE06's valence-band top lies 0.20 eV below r²SCAN+rVV10's, and its conduction-band bottom 0.10 eV above r²SCAN+rVV10's, whose gap is 1.74 eV with the supercell's settings. Unless it is said below, a deep level stays put while those edges move, so its depth changes by that edge's shift.", "At a charge of −1, it has 2 Al at 2.43 to 2.49 Å, 1 As at 2.45 Å and 1 In at 2.52 Å, and one As atom has moved 1.2 Å away from it. At a charge of 0, with one unpaired electron and 49% of the atoms' spin on one As, it has 1 Al at 2.34 Å, 1 As at 2.40 Å and 1 In at 2.93 Å, and one As atom has moved 1.0 Å away from it. At a charge of +1, it has 2 Al at 2.47 to 2.61 Å, 3 As at 2.52 to 2.70 Å and 1 In at 2.83 Å. At a charge of +2, with one unpaired electron and 47% of the atoms' spin on one As, it has 5 As at 2.61 to 3.06 Å, 3 Al at 2.69 to 2.74 Å and 1 In at 2.72 Å. At a charge of +3, it has 6 As at 2.68 to 3.05 Å, 3 Al at 2.73 to 2.80 Å and 1 In at 2.80 Å.", "These energies put the crystal 3 meV per atom above its competing phases of other formulas, which is within the functional's error, so it is taken as level with them, which narrows the chemical potentials' range or fixes them.", "At a charge of 0 the defect can capture an electron from the conduction-band bottom, which frees 1.18 eV. The atoms then rearrange, by 61.4 amu^½ Å in mass-weighted distance, and give 0.54 eV to phonons, so the emission peaks at 0.64 eV. Of that relaxation, 0.04 eV is the correction for the cell's size, mostly for the ions' polarisation beyond it. The motion and its forces are only those within the cell. An atom moves by 1.5 Å or more, so that distance is too long if a like site lies nearer. By the forces that set off that motion, the phonons' mean energy is 16 meV, and so the Huang–Rhys factor is 34. That makes the band 0.22 eV wide at half its height in the cold, and 0.40 eV at 300 K. The two states' parabolas cross 0.19 eV up, which is the classical barrier to capture without light. Any error in HSE06's gap passes into these energies. One pair of parabolas doesn't describe so long a move, so the phonons' energy, the Huang–Rhys factor and the barrier can't be trusted. In our tests in GaN, this method's emission peaks were 0.15 to 0.9 eV too low.", "That near the valence-band top, and at so high a charge, (+3/+2) and (+2/+1) may not lie in the gap at all, given the error of the correction for the cell's size. The search stops at a charge of +3, though the defect has more electrons to lose. So a level may be missing, and the formation energy too high where the Fermi level is low.", "With the Fermi level at the valence-band top, the formation energy is 9.70 eV at a charge of −3. By these runs that charge is never stable, and in a larger cell the defect may not keep it.", "At a charge of −2, where it isn't stable, the last carriers may be the band's own, which only so small a cell holds near the defect. The size correction reaches 1.8 eV, so the energy at a charge of +3 is less sure. The level (+3/+2) lies inside r²SCAN's own valence band, and would leave the gap if it moved with that edge to HSE06's. The charge +2 is stable by only 0.01 eV, which is within this method's error, so it may not be stable at all. Each charge's spin was chosen in PBEsol, at a k-point that splits degenerate levels, so a higher one may be the true one. Only its likeliest places were calculated, so a lower one may have been missed. Only the nearest neighbours are listed, so longer bonds may be left out."]}, "run_times": {"this_property": ["Our DFT code, r²SCAN single point, 2 runs (12 atoms): 22 s (36 k-points) and 24 s (135 k-points) on 4 vCPUs.", "Our DFT code, r²SCAN single point with band energies, 3 runs (12 atoms): from 26 s (4×4×4 k-mesh, bands at 4 k-points) to 30 s (36 k-points, bands at 64 k-points) on 4 vCPUs (Intel Xeon), summing to 83 s.", "Our DFT code, HSE06 single point with band energies (12 atoms, 36 k-points, bands at 2 k-points): 85 s on 16 vCPUs (AMD EPYC).", "Our DFT code, r²SCAN DFPT Γ-point phonons, permittivity and Born charges with their ground state (12 atoms, 60 k-points, 6×6×6 k-mesh for the density and further k-points of its own for the field's response): 10 min on 4 vCPUs (Intel Xeon 6975P-C).", "pydefect, finite-size charge corrections, 29 runs: 2 to 3 s each on 4 vCPUs, summing to 63 s.", "Its runs, timed or not, include those on the perfect crystal, and any on an element, but not those behind its hull of competing phases."]}}